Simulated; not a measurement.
{"formula": "Sr2InWO6", "space_group": "P2_1/c", "property": "surface energy and band edges", "of": {"face": "(0 1 1)", "terminations": ["half a plane of In, with O at 0.85 Å beneath it as cut", "half a plane of In, with O at 0.85 Å beneath it as cut"]}, "method": {"name": "r²SCAN+U (U = 3 eV on W) on a slab", "program": "dft", "known_error": "Magnets with a gap are untested, and on ten faces of other crystals ionisation energies were on average 0.8 eV too low in r²SCAN and 0.4 eV off in HSE06, and up to 1.7 and 1.1 too low. No slab in those tests had a U."}, "notes": ["The slab was started in the crystal's magnetic order, and no other was tried at the face.", "The band edges are the crystal's own, and leave out the face's states in the gap, which either side may hold.", "The moments are sizes, for each element's outermost atoms, however deep those lie. Each is within a sphere whose radius is about 0.4 of its atom's shortest bond, so a change in that bond at the face changes the value by that alone.", "The cut leaves half of one plane on each side, and a face that ends in a whole plane can have very different values.", "The slab's two sides end in the same planes, but their atoms may lie differently, so its energy and stress are their means, and any pair of numbers has one for each.", "The slab is bare and stoichiometric. A learned potential (PET-OMat) chose its cut and starting positions, from which r²SCAN+U relaxed it, with its middle held. A reconstruction may have been missed.", "The values leave out spin–orbit coupling.", "The remaining notes are on the crystal's structure and ground state.", "The gap in r²SCAN+U may be too narrow, but a U on Mo or W can also open a gap in a crystal that is really a metal.", "The magnetic orders were compared without spin–orbit coupling, which is strong on W, and can change which is lowest.", "r²SCAN+U can choose the wrong magnetic order, or give one to a crystal that really has none.", "A U can give moments to a compound with one d electron that really has none, as it does the metal SrVO₃, and VO₂, whose ions really pair."], "caution": "Some of these results are doubtful; see the notes after them.", "structure": {"cell": {"a": 5.706, "b": 5.747, "c": 9.895, "beta": 124.67}, "sites": [["Sr", "4e", 0.2558, 0.0315, 0.7513], ["In", "2a", 0, 0, 0], ["W", "2d", 0.5, 0, 0.5], ["O", "4e", 0.1877, 0.0202, 0.2584], ["O", "4e", 0.2662, 0.6993, 0.0323], ["O", "4e", 0.3346, 0.2215, 0.0412]], "relaxed_in": "r²SCAN+U (U = 3 eV on W)", "starting_structure": "a calculated one from the Alexandria database", "slab": {"atoms": 100, "thickness_A": 23.5, "surface_cell": {"a": 5.71, "b": 9.96, "gamma": 90.4}}}, "values": {"mean_surface_energy_J_per_m2": 0.43, "ionisation_energy_eV": [3.58, 3.46], "electron_affinity_eV": [2.07, 1.95], "empty_surface_states_below_conduction_bottom_eV": 0.34, "mean_tensile_surface_stress_averaged_over_directions_N_per_m": 1.0, "outer_atoms_move_out_from_slab_middle_A": [{"In": 0.17}, {"In": 0.09}], "moment_within_spheres_of_topmost_atoms_μB": [{"W": 0.0}, {"W": 0.0}], "their_moment_within_spheres_in_the_crystal_μB": [{"W": 0.44}, {"W": 0.44}]}, "ground_state": {"method": "r²SCAN+U", "program": "dft", "energy_above_hull_meV_per_atom": 34, "magnetic_order": "ferromagnetic"}, "notes_on_the_results": {"notes": ["A calculation of the band edges in HSE06 failed.", "The cut breaks 14.1 Sr–O (2.52 to 2.86 Å) and 10.6 In–O (2.13 to 2.20 Å) bonds per nm², besides 3.5 Sr–O (3.20 Å) contacts, for the two new faces together.", "In the slab's middle, the orbitals that have a U started from the crystal's own filling. Near its faces they went on from a thinner slab's, which had started from that too. The free atoms were slightly shaken. Some or all of the outer W ions ended in another filling than the crystal's. The outer ions' other fillings weren't searched, and one may lie lower."]}, "run_times": {"this_property": ["The learned potential PET-OMat, first guess at the structure, which DFT may not use (20 atoms): 15 s on 4 vCPUs (AMD EPYC).", "The learned potential PET-OMat, screening and relaxations of candidate slabs, 3 runs (at most 96 atoms): from 1.9 min (1 face) to 5.2 min (14 faces) on 16 vCPUs, summing to 9.9 min.", "r²SCAN+U single point, 9 runs: from 11 s (20 atoms, 60 k-points, spin-polarised) to 4.7 min (100 atoms, 12 k-points, spin-polarised, cell with vacuum) on 16 vCPUs, summing to 13 min.", "r²SCAN+U single point, 2 runs (20 atoms, 60 k-points): 20 to 29 s each on 4 vCPUs (Intel Xeon).", "r²SCAN+U relaxation in a fixed cell, 9 runs (spin-polarised): from 29 s (20 atoms, 60 k-points, 6 steps) to 3.6 min (60 atoms, 6 k-points, cell with vacuum, 7 steps) on 16 vCPUs, summing to 13 min.", "r²SCAN+U single point with band energies (100 atoms, 12 k-points, bands at 22 k-points, spin-polarised, cell with vacuum): 6.0 min on 16 vCPUs (AMD EPYC).", "r²SCAN+U single point with band energies (20 atoms, 36 k-points, bands at 1 k-point, spin-polarised): 37 s on 4 vCPUs (Intel Xeon).", "HSE06 single point with band energies, 2 runs (20 atoms, 36 k-points, bands at 2 k-points, spin-polarised): 64 to 94 s each on 16 vCPUs.", "PBEsol+U single point, 2 runs (20 atoms, 12 k-points, spin-polarised): 11 s each on 4 vCPUs (AMD EPYC).", "PBEsol+U search for the lowest filling of the orbitals (20 atoms, 12 k-points, spin-polarised, light settings): 2.2 min on 4 vCPUs (AMD EPYC).", "HSE06 single point, unfinished (60 atoms, 6 k-points, spin-polarised, cell with vacuum): 20 h on 16 vCPUs (Intel Xeon).", "Together these used 332 vCPU-hours.", "These runs were for 3 cuts of its faces together."]}}